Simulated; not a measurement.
{"formula": "HfZr2Bi", "space_group": "I-4", "property": "plasma frequency and Fermi velocity", "method": {"name": "r²SCAN", "program": "The DFT code and BoltzTraP2 26.3.1", "known_error": "In our tests on 28 metals, its plasma frequencies missed the measured ones by 13% in the median and were mostly too high, most of all in the magnets Fe and FeSn, at 1.7 and 2.6 times the measured."}, "notes": ["BoltzTraP2 interpolated the bands from 574 irreducible k-points. The sums over the Fermi surface are at 300 K, without spin–orbit coupling. The plasma frequency is Drude's, unscreened. All electrons are taken to have one mean free path λ, which isn't calculated. Correlations that make electrons heavier are left out."], "structure": {"cell": {"a": 11.449, "c": 5.813}, "sites": [["Hf", "8g", 0.1845, 0.2141, 0.2309], ["Zr", "8g", 0.0256, 0.6459, 0.9738], ["Zr", "8g", 0.0799, 0.1058, 0.7983], ["Bi", "8g", 0.0346, 0.7111, 0.4719]], "relaxed_in": "r²SCAN", "starting_structure": "a calculated one from the Alexandria database"}, "values": {"plasma_frequency_eV": 1.26, "rms_fermi_velocity_1e5_m_per_s": 1.58, "resistivity_times_mean_free_path_1e-16_ohm_m2": 53.9, "lowest_plasma_frequency_eV": 1.14, "highest_plasma_frequency_eV": 1.47, "resistivity_times_mean_free_path_along_best_axis_1e-16_ohm_m2": 40.8, "resistivity_times_mean_free_path_along_worst_axis_1e-16_ohm_m2": 64.1}, "ground_state": {"method": "r²SCAN", "program": "dft", "energy_above_hull_meV_per_atom": 41, "magnetic_order": "none"}, "notes_on_the_results": {"notes": ["The plasma frequency is 1.14 eV in the ab plane and 1.47 along c, with a root mean square of 1.26. On their own k-mesh, these sums have 0.58 states per eV and atom at the Fermi level.", "The resistivity times λ is 64.1 × 10⁻¹⁶ Ω m² in the ab plane and 40.8 along c, with a harmonic mean of 53.9."]}, "run_times": {"this_property": ["r²SCAN single point with band energies, 7 runs (16 atoms, 160 k-points): from 39 s (bands at 34 k-points) to 2.6 min (bands at 320 k-points) on 16 vCPUs, summing to 11 min.", "BoltzTraP2, band interpolation and Boltzmann transport, 4 runs (16 atoms, 8 bands): from 3 s (34 irreducible k-points) to 6 s (574 irreducible k-points) on 4 vCPUs (AMD EPYC), summing to 17 s.", "Together these used 3.0 vCPU-hours."]}}